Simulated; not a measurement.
{"formula": "AuOF", "space_group": "R-3", "property": "point defect", "of": {"defect": "Tm on Au's site"}, "method": {"name": "HSE06 supercell at one k-point, with the atoms held where r²SCAN left them after a search in PBEsol, and corrected for its size, with the 4f electrons of Tm held in the core, as many as Tm³⁺ has", "program": "VASP 6.6.1, with our DFT code for the band gap and the permittivities, and pydefect 0.10.1 for the correction", "known_error": "This sort of defect wasn't checked systematically, but donors' levels deeper than 0.1 eV were 0.3 eV from measured ones on average, and anion vacancies' 0.5 eV; any level at which the 4f shell of Tm gains or loses an electron is missing, and so is any charge that needs one."}, "notes": ["Charges from +2 to −2 were calculated, in a supercell of 72 atoms whose images lie 11.3 Å apart. There, at one mean-value k-point, away from Γ, VASP relaxed 14 defect structures with PBEsol, and then, with r²SCAN, the best at each charge that the defect held. A relaxation stops, often at its first step in the second functional, once it is predicted to gain under 4 meV more in the first or 8 meV in the second, and that gain is counted. One that runs out of steps may have up to 50 meV left. The size correction (after Kumagai and Oba) uses a static permittivity of 4.9 to 5.1 by axis.", "The 4f electrons of Tm are held in the core, so any band edge, level or trapping that they would bring is left out.", "An electron that might trap itself beside it wasn't sought. Only the nearest neighbours are listed, so longer bonds may be left out.", "The remaining notes are on the crystal's structure and ground state.", "In our tests on compounds of Rh, Ir, Pd, Pt or Au with oxygen or a halogen, the gap in r²SCAN was typically 30 to 50% narrower than HSE06's, which may itself be too wide."], "caution": "Some of these results are doubtful; see the notes after them.", "values": {"host_band_gap_eV": 3.23, "stable_charges": [1, 0], "transition_levels": [{"charges": "+1/0", "above_valence_band_eV": 0.59, "below_conduction_band_eV": 2.64}]}, "structure": {"cell": {"a": 13.35, "c": 6.239}, "sites": [["Au", "18f", 0.0537, 0.4658, 0.1795], ["O", "18f", 0.0054, 0.5837, 0.1201], ["F", "18f", 0.0725, 0.2136, 0.7899]], "relaxed_in": "r²SCAN", "starting_structure": "a guess, made by putting other elements into another crystal's structure, and relaxing or resizing it with learned potentials"}, "ground_state": {"method": "r²SCAN", "program": "our DFT code", "energy_above_hull_meV_per_atom": 0, "magnetic_order": "none"}, "notes_on_the_results": {"notes": ["VASP then ran HSE06 on three of the defect's structures and on the perfect cell, with the atoms held. Those are the states that were stable in r²SCAN or might become so, and the hybrid hasn't tested any other charge. The valence-band top is the perfect cell's highest level, moved by r²SCAN's step from its k-point to the true top, and the gap of 3.2 eV is HSE06's by our DFT code. These values leave out spin–orbit coupling, which narrows the ground state's gap by 0.03 eV.", "As the Fermi level rises through the gap, the defect's charge goes from +1 to 0. (+1/0) lies 0.59 eV above the valence-band top and 2.64 eV below the conduction-band bottom. No negative state was found to be stable in the gap.", "Counting from the valence-band top, the study from r²SCAN's energies, in the same gap, has (+1/0) at 0.84 eV.", "At a charge of 0, it has 3 F at 1.99 to 2.30 Å and 3 O at 2.20 to 2.34 Å, where Au had 1 F at 1.92 Å and 3 O at 1.98 to 2.01 Å, and lies 1.0 Å off the site. At a charge of +1, with one unpaired electron and 68% of the atoms' spin on one O, it has 3 F at 2.00 to 2.25 Å and 3 O at 2.16 to 2.42 Å, where Au had 1 F at 1.92 Å and 3 O at 1.98 to 2.01 Å, and lies 1.1 Å off the site.", "HSE06 often makes so wide a gap too narrow, by a few tenths of an eV or, in the widest, by over 2 eV, so levels may lie further from one edge or both than is given, and one just inside the true gap may be missed."]}, "run_times": {"this_property": ["Our DFT code, r²SCAN single point (18 atoms, 32 k-points): 9 s on 4 vCPUs (AMD EPYC).", "Our DFT code, HSE06 single point with band energies (18 atoms, 32 k-points, bands at 2 k-points): 71 s on 16 vCPUs (AMD EPYC).", "Our DFT code, r²SCAN single point with band energies (18 atoms, 80 k-points, bands at 4 k-points): 12 s on 4 vCPUs (AMD EPYC).", "Our DFT code, r²SCAN DFPT Γ-point phonons, permittivity and Born charges with their ground state (18 atoms, 54 k-points, further k-points of its own for the field's response): 44 s on 16 vCPUs (AMD EPYC).", "pydefect, finite-size charge corrections, 23 runs: 2 to 4 s each on 4 vCPUs (AMD EPYC), summing to 65 s.", "Its runs, timed or not, include those on the perfect crystal, and the semilocal search for the defect's structures."]}}